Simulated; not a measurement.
{"formula": "Cs2Sr2AsP", "space_group": "P4mm", "property": "band gap", "method": {"name": "HSE06, without phonons or spin–orbit coupling, but for the values that name the coupling", "program": "dft", "known_error": "In our tests on 150 semiconductors to which it gave 1 to 4 eV, HSE06 missed the measured gap by 0.3 eV on average, and was up to about 1 eV too narrow in ionic ones."}, "structure": {"cell": {"a": 5.379, "c": 8.151}, "sites": [["Cs", "1a", 0, 0, 0], ["Cs", "1b", 0.5, 0.5, 0.2399], ["Sr", "2c", 0.5, 0, 0.626], ["As", "1a", 0, 0, 0.4342], ["P", "1b", 0.5, 0.5, 0.8034]], "relaxed_in": "r²SCAN+rVV10", "starting_structure": "a calculated one from the Open Quantum Materials Database"}, "values": {"band_gap_eV": 1.83, "gap_type": "indirect", "valence_top_at": "M", "conduction_bottom_at": "Γ", "least_direct_gap_eV": 1.99, "least_direct_gap_at": "Γ", "band_gap_with_spin_orbit_eV": 1.82}, "ground_state": {"method": "r²SCAN+rVV10", "program": "dft", "energy_above_hull_meV_per_atom": 1, "band_gap_eV": 1.58, "magnetic_order": "none"}, "notes_on_the_results": {"notes": ["The gap with spin–orbit coupling is HSE06's, less the 0.01 eV that the coupling takes from the gap in r²SCAN on this structure."]}, "run_times": {"this_property": ["HSE06 single point with band energies (6 atoms, 75 k-points, bands at 5 k-points): 9 s on 16 vCPUs (AMD EPYC).", "r²SCAN single point, 2 runs (6 atoms): 5 s (36 k-points) and 15 s (150 k-points) on 4 vCPUs.", "r²SCAN single point with band energies, 2 runs (6 atoms, 36 k-points): 7 s (bands at 6 k-points) and 18 s (bands at 46 k-points) on 4 vCPUs.", "r²SCAN+SOC single point with band energies (6 atoms, 36 k-points, with a search for the band edges over many further k-points): 12 s on 16 vCPUs (AMD EPYC).", "Together these used 8.6 vCPU-minutes.", "Of these, the runs added for a study of the band edges with spin–orbit coupling (methods run: r²SCAN, r²SCAN+SOC) used 6.2 vCPU-minutes.", "A calculation may also rest on runs that weren't added for it."]}}